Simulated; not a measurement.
{"formula": "GaAs", "space_group": "F-43m", "property": "the elastic constants, and the bulk, shear and Young's moduli", "method": {"name": "small strains, starting from the crystal as relaxed in OFR2", "program": "VASP 6.6.1", "run_in": "OFR2", "as_run": ["VASP strained the relaxed crystal, in OFR2."], "in_general": "The cell is strained slightly along each independent direction, its atoms are relaxed, and the elastic constants are read from the stresses, in the ground state's own method and magnetic order. The moduli are Hill's means for a dense polycrystal at 0 K. They say how a perfect crystal gives at first, and nothing of when it yields or breaks. Our DFT code, VASP or ABINIT gives the forces and stresses, and our own scripts fit the constants to them. Outside our DFT code they also relax the atoms, and they correct VASP's stress for its cutoff."}, "notes": ["VASP strained the relaxed crystal, in OFR2."], "structure": {"cell": {"a": 5.647}, "sites": [["Ga", "4a", 0, 0, 0], ["As", "4c", 0.25, 0.25, 0.25]], "relaxed_in": "OFR2", "starting_structure": "a measured one from the Crystallography Open Database"}, "values": {"bulk_modulus_in_GPa": 74, "shear_modulus_in_GPa": 45, "Young's_modulus_in_GPa": 112}, "notes_on_the_results": {"notes": ["Elastic constants in GPa (atoms relaxed under strains of about 1%): C₁₁ = 116, C₁₂ = 52.7, C₄₄ = 57.5.", "A polycrystal, by Hill's mean: bulk modulus 73.7 GPa, shear modulus 45.1 GPa, Young's modulus 112 GPa, Poisson's ratio 0.25."]}, "run_times": {"this_calculation": ["The learned potential PET-OMat, finite-difference Hessian to precondition DFT's relaxation, 2 runs (2 atoms): 11 s each on 4 vCPUs (AMD EPYC).", "VASP, OFR2 relaxation in a fixed cell for the elastic constants, 2 runs (2 atoms, 11×11×11 k-mesh, 3 steps): 1.8 to 1.9 min each on 16 vCPUs.", "Together these used 60 vCPU-minutes."]}}